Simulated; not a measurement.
{"series": "on several surfaces: first Zr(NEt₂)₄ binds at X–H and loses NEt₂ as HNEt₂; and in this step the grafted group loses NEt₂ as HNEt₂ to another X–H", "what_changes": "the surface", "about": "These values are gathered from the members' own records, and the series may have further members that aren't given here. A pair of members is compared in the methods that have both. The methods disagree on it if two put it in opposite orders, each by more than any stated margin, and it's otherwise too close to tell if one is within that margin. Signs are counted likewise. A percentage is null where the mean size is within the margin. Agreement between methods doesn't show that they're right.", "quantities": [{"quantity": "the barrier from the lowest earlier minimum on the surface to the saddle, in eV", "methods_and_checks": [{"for": ["amorphous SiO₂ with 4.1 OH per nm²"], "about": "Plane-wave PAW DFT on slabs in VASP 6.6.1, with no zero-point terms. A learned potential proposed the structures, r²SCAN+rVV10 converged them, and any other method is a single point on those. This sort of step missed our check against measurements. Against 4 measured apparent activation energies, of silanes with silica's OH and of water with Al–CH₃, with zero-point terms added, r²SCAN+rVV10 was off by 0.27 eV on average (31% of their mean size), and too low in 2. On the same structures the error was 0.26 eV (30%) in HSE06-D3(BJ), 0.28 eV (33%) in rev-vdW-DF2, 0.48 eV (56%) in RPBE. Of 5 differences over 0.3 eV between those cases, r²SCAN+rVV10 had the right sign in 3, and was off by 0.45 eV (55%) on average. One reference was measured in supercritical CO₂, and one is our slope through two measured rates. No barrier of a metal precursor, or on a nitride, was checked. As a rough test of energies, one molecule's ligand exchanges in r²SCAN+rVV10 released this share of a whole cycle's measured heat, which includes the film's condensation: 72% for Al₂O₃. These checks, and any counts of repeated searches, are from calculations in our DFT code, another code. On our DFT code's structures for 81 cases, VASP's barriers and energies differed from that code's by a mean 0.016 eV in r²SCAN+rVV10 (1.4% of their mean size), by 0.009 eV or less in HSE06-D3(BJ) and RPBE (under 1%), and by 0.031 eV in rev-vdW-DF2 (3%). In the 38 quickest of 64 cases that were repeated whole, r²SCAN+rVV10's values differed by a median 0.013 eV (1%). But three of those searches ended with another path or site, and had values up to fourfold, or 1.5 eV, apart. RPBE has no dispersion term, so can put a state that dispersion binds, as it does a large adsorbed molecule, far too high. The methods' agreement is therefore also counted without it. A value “on a cluster” is a hybrid's on the slab, corrected to the named method on a cluster that is cut from it, and so isn't independent of that hybrid's."}, {"for": ["hydroxylated monoclinic ZrO₂(-111), with 4.5 bridging OH per nm²"], "about": "Plane-wave PAW DFT on slabs in VASP 6.6.1, with no zero-point terms. A learned potential proposed the structures, r²SCAN+rVV10 converged them, and any other method is a single point on those. This sort of step missed our check against measurements. Against 4 measured apparent activation energies, of silanes with silica's OH and of water with Al–CH₃, with zero-point terms added, r²SCAN+rVV10 was off by 0.27 eV on average (31% of their mean size), and too low in 2. On the same structures the error was 0.26 eV (30%) in HSE06-D3(BJ), 0.28 eV (33%) in rev-vdW-DF2, 0.48 eV (56%) in RPBE. Of 5 differences over 0.3 eV between those cases, r²SCAN+rVV10 had the right sign in 3, and was off by 0.45 eV (55%) on average. One reference was measured in supercritical CO₂, and one is our slope through two measured rates. No barrier of a metal precursor, or on a nitride, was checked. As a rough test of energies, one molecule's ligand exchanges in r²SCAN+rVV10 released this share of a whole cycle's measured heat, which includes the film's condensation: 72% for Al₂O₃. These checks, and any counts of repeated searches, are from calculations in our DFT code, another code. On our DFT code's structures for 81 cases, VASP's barriers and energies differed from that code's by a mean 0.016 eV in r²SCAN+rVV10 (1.4% of their mean size), by 0.009 eV or less in HSE06-D3(BJ) and RPBE (under 1%), and by 0.031 eV in rev-vdW-DF2 (3%). In the 38 quickest of 64 cases that were repeated whole, r²SCAN+rVV10's values differed by a median 0.013 eV (1%). But three of those searches ended with another path or site, and had values up to fourfold, or 1.5 eV, apart. RPBE has no dispersion term, so can put a state that dispersion binds, as it does a large adsorbed molecule, far too high. The methods' agreement is therefore also counted without it."}], "members": [{"member": "amorphous SiO₂ with 4.1 OH per nm²", "note": "Its own record lists a doubt. Its step draws two distant sites together, and its energies may be far lower at a closer pair. Its first exchange was kept to paired silanols, and so may be at another site than that exchange's own record has. It lies at whichever site of one amorphous patch its own search chose, so a difference from another member can be that of their sites.", "r²SCAN+rVV10": 0.08, "HSE06-D3(BJ)": 0.12, "rev-vdW-DF2": 0.08, "RPBE": 0.17, "ωB97M-V on a cluster": 0.2}, {"member": "hydroxylated monoclinic ZrO₂(-111), with 4.5 bridging OH per nm²", "note": "Its own record lists a doubt. Its largest rise ends at a product far above its lowest.", "r²SCAN+rVV10": 1.08, "HSE06-D3(BJ)": 1.08, "rev-vdW-DF2": 0.97, "RPBE": 0.67}], "agreement": {"margin": 0.03, "all methods but RPBE and ωB97M-V on a cluster": {"on_each_member's_sign": {"agree": 2, "disagree": 0}, "on_each_pair's_order": {"agree": 1, "disagree": 0}}, "all methods": {"on_each_member's_sign": {"agree": 2, "disagree": 0}, "on_each_pair's_order": {"agree": 1, "disagree": 0}}, "HSE06-D3(BJ) against r²SCAN+rVV10": {"on_each_member's_sign": {"agree": 2, "disagree": 0}, "on_each_pair's_order": {"agree": 1, "disagree": 0}, "mean_difference": 0.02, "mean_absolute_difference_as_percent_of_the_mean_size": 3.4, "mean_absolute_difference_in_changes_between_members_as_percent_of_their_mean_size": 4.0}, "rev-vdW-DF2 against r²SCAN+rVV10": {"on_each_member's_sign": {"agree": 2, "disagree": 0}, "on_each_pair's_order": {"agree": 1, "disagree": 0}, "mean_difference": -0.055, "mean_absolute_difference_as_percent_of_the_mean_size": 9.5, "mean_absolute_difference_in_changes_between_members_as_percent_of_their_mean_size": 11.0}, "RPBE against r²SCAN+rVV10": {"on_each_member's_sign": {"agree": 2, "disagree": 0}, "on_each_pair's_order": {"agree": 1, "disagree": 0}, "mean_difference": -0.16, "mean_absolute_difference_as_percent_of_the_mean_size": 43.1, "mean_absolute_difference_in_changes_between_members_as_percent_of_their_mean_size": 50.0}}}, {"quantity": "the reaction energy, in eV", "methods_and_checks": [{"for": ["amorphous SiO₂ with 4.1 OH per nm²"], "about": "Plane-wave PAW DFT on slabs in VASP 6.6.1, with no zero-point terms. A learned potential proposed the structures, r²SCAN+rVV10 converged them, and any other method is a single point on those. This sort of step missed our check against measurements. Against 4 measured apparent activation energies, of silanes with silica's OH and of water with Al–CH₃, with zero-point terms added, r²SCAN+rVV10 was off by 0.27 eV on average (31% of their mean size), and too low in 2. On the same structures the error was 0.26 eV (30%) in HSE06-D3(BJ), 0.28 eV (33%) in rev-vdW-DF2, 0.48 eV (56%) in RPBE. Of 5 differences over 0.3 eV between those cases, r²SCAN+rVV10 had the right sign in 3, and was off by 0.45 eV (55%) on average. One reference was measured in supercritical CO₂, and one is our slope through two measured rates. No barrier of a metal precursor, or on a nitride, was checked. As a rough test of energies, one molecule's ligand exchanges in r²SCAN+rVV10 released this share of a whole cycle's measured heat, which includes the film's condensation: 72% for Al₂O₃. These checks, and any counts of repeated searches, are from calculations in our DFT code, another code. On our DFT code's structures for 81 cases, VASP's barriers and energies differed from that code's by a mean 0.016 eV in r²SCAN+rVV10 (1.4% of their mean size), by 0.009 eV or less in HSE06-D3(BJ) and RPBE (under 1%), and by 0.031 eV in rev-vdW-DF2 (3%). In the 38 quickest of 64 cases that were repeated whole, r²SCAN+rVV10's values differed by a median 0.013 eV (1%). But three of those searches ended with another path or site, and had values up to fourfold, or 1.5 eV, apart. RPBE has no dispersion term, so can put a state that dispersion binds, as it does a large adsorbed molecule, far too high. The methods' agreement is therefore also counted without it. A value “on a cluster” is a hybrid's on the slab, corrected to the named method on a cluster that is cut from it, and so isn't independent of that hybrid's."}, {"for": ["hydroxylated monoclinic ZrO₂(-111), with 4.5 bridging OH per nm²"], "about": "Plane-wave PAW DFT on slabs in VASP 6.6.1, with no zero-point terms. A learned potential proposed the structures, r²SCAN+rVV10 converged them, and any other method is a single point on those. This sort of step missed our check against measurements. Against 4 measured apparent activation energies, of silanes with silica's OH and of water with Al–CH₃, with zero-point terms added, r²SCAN+rVV10 was off by 0.27 eV on average (31% of their mean size), and too low in 2. On the same structures the error was 0.26 eV (30%) in HSE06-D3(BJ), 0.28 eV (33%) in rev-vdW-DF2, 0.48 eV (56%) in RPBE. Of 5 differences over 0.3 eV between those cases, r²SCAN+rVV10 had the right sign in 3, and was off by 0.45 eV (55%) on average. One reference was measured in supercritical CO₂, and one is our slope through two measured rates. No barrier of a metal precursor, or on a nitride, was checked. As a rough test of energies, one molecule's ligand exchanges in r²SCAN+rVV10 released this share of a whole cycle's measured heat, which includes the film's condensation: 72% for Al₂O₃. These checks, and any counts of repeated searches, are from calculations in our DFT code, another code. On our DFT code's structures for 81 cases, VASP's barriers and energies differed from that code's by a mean 0.016 eV in r²SCAN+rVV10 (1.4% of their mean size), by 0.009 eV or less in HSE06-D3(BJ) and RPBE (under 1%), and by 0.031 eV in rev-vdW-DF2 (3%). In the 38 quickest of 64 cases that were repeated whole, r²SCAN+rVV10's values differed by a median 0.013 eV (1%). But three of those searches ended with another path or site, and had values up to fourfold, or 1.5 eV, apart. RPBE has no dispersion term, so can put a state that dispersion binds, as it does a large adsorbed molecule, far too high. The methods' agreement is therefore also counted without it."}], "members": [{"member": "amorphous SiO₂ with 4.1 OH per nm²", "note": "Its own record lists a doubt. Its step draws two distant sites together, and its energies may be far lower at a closer pair. In RPBE another of its products lies lower. Its first exchange was kept to paired silanols, and so may be at another site than that exchange's own record has. It lies at whichever site of one amorphous patch its own search chose, so a difference from another member can be that of their sites.", "r²SCAN+rVV10": -0.16, "HSE06-D3(BJ)": -0.21, "rev-vdW-DF2": -0.2, "RPBE": -1.05}, {"member": "hydroxylated monoclinic ZrO₂(-111), with 4.5 bridging OH per nm²", "note": "Its own record lists a doubt. Its largest rise ends at a product far above its lowest.", "r²SCAN+rVV10": 0.72, "HSE06-D3(BJ)": 0.68, "rev-vdW-DF2": 0.49, "RPBE": -1.12}], "agreement": {"margin": 0.03, "all methods but RPBE": {"on_each_member's_sign": {"agree": 2, "disagree": 0}, "on_each_pair's_order": {"agree": 1, "disagree": 0}}, "all methods": {"on_each_member's_sign": {"agree": 1, "disagree": 1}, "on_each_pair's_order": {"agree": 0, "disagree": 1}}, "HSE06-D3(BJ) against r²SCAN+rVV10": {"on_each_member's_sign": {"agree": 2, "disagree": 0}, "on_each_pair's_order": {"agree": 1, "disagree": 0}, "mean_difference": -0.045, "mean_absolute_difference_as_percent_of_the_mean_size": 10.2, "mean_absolute_difference_in_changes_between_members_as_percent_of_their_mean_size": 1.1}, "rev-vdW-DF2 against r²SCAN+rVV10": {"on_each_member's_sign": {"agree": 2, "disagree": 0}, "on_each_pair's_order": {"agree": 1, "disagree": 0}, "mean_difference": -0.135, "mean_absolute_difference_as_percent_of_the_mean_size": 30.7, "mean_absolute_difference_in_changes_between_members_as_percent_of_their_mean_size": 21.6}, "RPBE against r²SCAN+rVV10": {"on_each_member's_sign": {"agree": 1, "disagree": 1}, "on_each_pair's_order": {"agree": 0, "disagree": 1}, "mean_difference": -1.36, "mean_absolute_difference_as_percent_of_the_mean_size": 310.2, "mean_absolute_difference_in_changes_between_members_as_percent_of_their_mean_size": 108.0}}}]}